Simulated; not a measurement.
{"formula": "CoPdO2", "space_group": "R-3m", "property": "relaxed structure and ground state", "method": {"name": "PBE+D3", "program": "dft", "in_general": "The crystal is relaxed with density functional theory in a plane-wave PAW code, using PBE+D3, with spin. That is PBE, a GGA functional, with the D3(BJ) correction for dispersion forces. DFT starts from a learned potential's guess (PET-MAD or PET-OMat) where that lies near the starting structure, and from the starting structure too where the guess goes far. A few collinear magnetic orders are tried wherever a moment survives, and the relaxation keeps the starting symmetry unless such an order lowers it. All this is at 0 K, for perfectly ordered crystals, without zero-point energy, spin–orbit coupling or a Hubbard U."}, "structure": {"cell": {"a": 2.836, "c": 17.769}, "sites": [["Co", "3a", 0, 0, 0], ["Pd", "3b", 0, 0, 0.5], ["O", "6c", 0, 0, 0.3875]], "relaxed_in": "PBE+D3", "starting_structure": "a calculated one from the Materials Project", "before_relaxation": {"space_group": "R-3m", "cell": {"a": 2.863, "c": 17.873}, "sites": [["Co", "3a", 0, 0, 0], ["Pd", "3b", 0, 0, 0.5], ["O", "6c", 0, 0, 0.3875]]}}, "values": {"volume_Å3_per_atom": 10.31, "density_g_per_cm3": 7.94, "formation_energy_eV_per_atom": -0.853, "band_gap_eV": 0.0, "magnetic_order": "none"}, "notes_on_the_results": {"notes": ["Relaxed CoPdO₂: space group R-3m, 4 atoms in the primitive cell, 10.31 Å³ per atom, 7.94 g/cm³", "Neighbours: Co has 6 O at 1.90 Å [CoO₆ octahedron, angles 83 to 97°]. Pd has 2 O at 2.00 Å (180° apart) and 6 Pd at 2.84 Å. O has 3 Co at 1.90 Å and 1 Pd at 2.00 Å. The shortest Co–Co distance is 2.84 Å and Co–Pd 3.38 Å.", "Formation energy: −0.853 eV per atom, from ferromagnetic hcp Co (space group P6_3/mmc), fcc Pd (space group Fm-3m) and O₂ molecules.", "Magnetism: no moments. No lower state came from starting with parallel or opposed spins. The first, coarse run had moments, which died in the relaxation.", "Band gap (PBE+D3): none, so it is a metal. The density of states at the Fermi level, averaged over about 0.1 eV, is 0.16 per eV per atom."]}, "run_times": {"this_calculation": ["PBE+D3 single point, 20 runs: from 5 s (4 atoms, 256 k-points, spin-polarised) to 15 s (8 atoms, 200 k-points, spin-polarised, light settings) on 4 vCPUs, summing to 2.4 min.", "PBE+D3 relaxation, 2 runs (4 atoms, 1,323 k-points, spin-polarised): 11 s (6 steps) and 14 s (5 steps) on 4 vCPUs.", "PBE+D3 relaxation (4 atoms, 5,776 k-points, 4 steps): 9 s on 16 vCPUs (Intel Xeon).", "PBE+D3 single point with band energies (4 atoms, 1,323 k-points, bands at 582 k-points): 10 s on 4 vCPUs (Intel Xeon).", "s-dftd3, D3 dispersion energies at several volumes (4 atoms): 1 s on 4 vCPUs (AMD EPYC).", "Together these used 14 vCPU-minutes."]}}